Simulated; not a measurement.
{"formula": "CdGaCl4", "space_group": "P-1", "property": "refractive index and optical absorption", "method": {"name": "r²SCAN+rVV10 by independent particles, moved to HSE06's gap, without excitons, local fields, phonons or spin–orbit coupling", "program": "dft", "known_error": "In our tests on 54 crystals with direct gaps over 1.2 eV, it missed the refractive index measured below the gap by 3% on average, while Abbe numbers were about a quarter too high, and absorption near the edge was often only half the measured."}, "notes": ["Local fields would lower the index and the absorption most for light polarised perpendicular to its layers. In our tests on four layered semiconductors, that index less the one within the layers was 0.2 to 0.6 too high, so a large birefringence may be half the real one, and a small one many times too small or of the wrong sign.", "The onsets share the error of HSE06's gap. In our tests on 31 oxides and halides of Zn, Cd, Ga, In, Ge, Sn or Sb, HSE06's gap was nearly always narrower than the measured one, by 0.55 eV on average.", "Coordinates of k are in the reciprocal axes of the conventional cell.", "The remaining notes are on the crystal's structure and ground state.", "The gap of a halide in r²SCAN+rVV10 is typically 25 to 35% too narrow, by our tests."], "structure": {"cell": {"a": 6.43, "b": 6.43, "c": 9.253, "alpha": 82.93, "beta": 76.44, "gamma": 59.72}, "sites": [["Cd", "2i", 0.0532, 0.4922, 0.3556], ["Ga", "2i", 0.2508, 0.8343, 0.7398], ["Cl", "2i", 0.0924, 0.8383, 0.1732], ["Cl", "2i", 0.2042, 0.5233, 0.8292], ["Cl", "2i", 0.3342, 0.8337, 0.5009], ["Cl", "2i", 0.4545, 0.1827, 0.1681]], "relaxed_in": "r²SCAN+rVV10", "starting_structure": "a guess, made by putting other elements into another crystal's structure, and relaxing or resizing it with learned potentials"}, "values": {"refractive_index_at_long_wavelengths": 1.86, "electronic_permittivity": 3.45, "refractive_index_at_589_nm": 1.91, "refractive_index_at_589_nm_by_polarisation": {"at 13° from b": 1.86, "at 18° from a": 1.87, "nearly perpendicular to the ab plane": 2.0}, "birefringence_at_long_wavelengths": 0.099, "birefringence_at_589_nm": 0.135, "abbe_number": 21, "onset_of_direct_absorption_at_1_per_μm_eV": 3.97, "onset_above_band_gap_eV": 0.28, "onset_of_direct_absorption_at_10_per_μm_eV": 4.14, "direct_absorption_at_589_nm_per_μm": 0, "efficiency_of_an_ideal_solar_cell_0.5_μm_thick_by_direct_absorption_percent": 0.0}, "ground_state": {"method": "r²SCAN+rVV10", "program": "dft", "energy_above_hull_meV_per_atom": 52, "magnetic_order": "none"}, "notes_on_the_results": {"notes": ["Every transition is moved up by 0.56 eV, which makes the least direct gap 3.97 eV, as in HSE06. The band gap in HSE06 is 3.69 eV, and without phonons nothing is absorbed between the two.", "The transition across r²SCAN+rVV10's least direct gap, at the zone-boundary point k = (0, 0, 0.5), is allowed: its Kane energy 2|p|²/m is 2.05 eV, as a mean over polarisations.", "Some polarisation reaches 1 per μm at 3.97 eV, and at 4.33 eV all of them do, a spread of 0.37 eV. The first polarisation lies perpendicular to the ab plane and the last at 14° from a, 89° apart.", "Up to 11 eV, the mean ε₂, smoothed by 0.1 eV, has 5 peaks, of which the lowest in energy and the most prominent are 3.7 at 4.4 eV, 3.1 at 5.9 eV, 2.8 at 7.2 eV and 4.7 at 9.3 eV."]}, "run_times": {"this_property": ["HSE06 single point with band energies (12 atoms, 18 k-points, bands at 7 k-points): 34 s on 16 vCPUs (Intel Xeon).", "r²SCAN+rVV10 single point with independent-particle optics (12 atoms, 75 k-points, 119 bands, k·p interpolation between the k-points): 25 s on 16 vCPUs (Intel Xeon).", "r²SCAN+rVV10 single point with independent-particle optics (12 atoms, 75 k-points, 1 k-point for the optics, 26 empty bands): 10 s on 16 vCPUs (AMD EPYC).", "Together these used 18 vCPU-minutes."]}}